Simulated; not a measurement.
{"formula": "BaCuScTe2Se", "space_group": "Cmcm", "property": "barrier to an ion's migration", "of": {"ion": "Cu", "charge": 1, "mechanism": "interstitial", "path": "the easiest"}, "method": {"name": "r²SCAN+rVV10 in a supercell, on paths from nudged elastic bands in the learned potential PET-MAD", "program": "The DFT code, with UPET 0.3.1 and ASE 3.30 for the paths", "known_error": "For insulators' own interstitials we have compared only four barriers with measurements, and plain r²SCAN was 0.2 to 0.4 eV too low for F in three fluorites, and 0.06 for Ag in AgBr."}, "notes": ["The barrier is the least energy, above the lowest form of one isolated interstitial, at which the hops that were found join into an endless path. The energy to make the interstitial, its binding to other defects, and zero-point motion are left out.", "The supercell has 72 atoms and repeats every 12.7 Å, with the crystal's lattice held. The interstitial is made by adding Cu⁺, against a uniform background charge, so no polaron goes with it.", "The potential's own figures, the hops' lengths and the size corrections come from structures that the learned potential PET-MAD relaxed and DFT didn't. The potential was trained on r²SCAN, and has no notion of charge.", "Each energy has its own size correction, for the strain between the defect and its periodic copies, which the potential finds in a cell of 288 atoms.", "DFT starts each form from the potential's structure, and can relax it into another, so two forms with one energy in DFT may have become the same.", "The search follows a limited number of forms and hops, and can miss a lower path.", "Fixed settings of the search for hops, unless a run says otherwise: BFGS relaxes the defect's forms to 0.015 eV/Å or for 150 steps, whichever comes first. Each hop is first relaxed halfway along, in up to 5 of the roomiest ways past the atoms in between. Only hops that may bear on a barrier, and a few more, get a band, by one of those ways. Another way gets one only if its middle lies below that band's top, so a lower way can be missed. A band starts with 5 to 9 images between its ends, and has springs of 1 eV/Å² and the improved tangent. FIRE moves it to 0.3 eV/Å or for 25 steps, and then, with its top image climbing and looser limits for the others, to 0.04 eV/Å or for 80 steps. A band that passes a resting place is split there. A top image that hasn't settled is then moved on its own, by BFGS. A hop is given up if its ends relax to other places, if over 0.12 eV/Å is left on its top image, or if an atom jumps over 2.2 Å between images. In a larger cell BFGS relaxes each form and saddle to 0.01 eV/Å or for 110 steps, with a saddle kept from moving along its unstable mode, or along its band if none is found. It counts as lost there if its fastest atom's distance to one of its 4 nearest neighbours changes by over 0.3 Å. Any band still running 120 minutes into the search is stopped, and so is any relaxation at 180 minutes.", "Fixed settings of the denser bands in PET-MAD: up to 12 hops that still have no saddle, and may decide the easiest path or the barrier that was asked for, get such bands from two starts, and keep the lower. Those have 7 to 35 images between their ends, whatever number the run has set, and springs of 5 eV/Å². FIRE moves them whole for up to 250 steps, and only then do their top images climb, by BFGS. They are given up 220 minutes into the search, and in this potential the search's other two limits on time are 180 minutes longer than usual.", "Fixed settings of DFT's correction of a hop: it takes up to 10 quasi-Newton steps, which start from the potential's force constants and move no atom over 0.2 Å. They end once the next is predicted to change the energy by under 0.02 eV, or 0.06 after the last that is allowed, and that change is added. A saddle whose first forces reach 0.15 eV/Å (rms) is also tested by a step off it, if any step is left.", "The values leave out spin–orbit coupling.", "The remaining notes are on the crystal's structure and ground state.", "r²SCAN+rVV10 puts Cu's and Ag's filled d levels too high, so such a compound's gap is typically 0.6 to 1.1 eV too narrow, and can close.", "With spin–orbit coupling a gap in r²SCAN+rVV10 is usually too narrow, so it needn't be nearer the real one than the gap without."], "caution": "Some of these results are doubtful; see the notes after them.", "values": {"barrier_eV": 0.51, "path_crosses_the_crystal": "along a", "hops_calculated_in_DFT": [{"between": "form B and form C", "length_Å": 1.94, "direction": "along ⟨211⟩", "saddle_above_the_lowest_form_eV": 0.41}, {"between": "form D and form D", "atoms_move_by_Å": [1.87, 1.64, 0.95], "saddle_above_the_lowest_form_eV": 0.51}, {"between": "form C and form C", "atoms_move_in_step": false, "atoms_move_by_Å": [2.44, 1.56, 1.56], "saddle_above_the_lowest_form_eV": 0.56}, {"between": "form C and form D", "atoms_move_by_Å": [2.46, 1.64, 1.56], "saddle_above_the_lowest_form_eV": 0.57}, {"between": "form C and form C", "atoms_move_in_step": false, "atoms_move_by_Å": [2.46, 1.56, 1.56], "saddle_above_the_lowest_form_eV": 0.58}], "energy_above_the_lowest_form_eV": {"form B": 0.0, "form A": 0.0, "form D": 0.42}, "neighbours_of_the_ion_that_moves_farthest": {"at_the_limiting_saddle": "1 Se at 2.36 Å and 4 Te at 2.89 to 2.98 Å", "nearest_other_atom_there": "Cu at 2.44 Å", "nearest_Se_there_had_they_not_moved": "2.12 Å"}, "size_correction_in_the_barrier_eV": 0.01, "by_the_learned_potential_alone": {"barrier_eV": 0.57, "energies_along_the_limiting_hop_without_size_correction_eV": [0.46, 0.5, 0.56, 0.5, 0.47, 0.47, 0.46], "limiting_hop_bows_by_Å": 0.3}}, "structure": {"cell": {"a": 4.225, "b": 14.522, "c": 10.556}, "sites": [["Ba", "4c", 0, 0.2656, 0.25], ["Cu", "4c", 0, 0.5277, 0.25], ["Sc", "4a", 0, 0, 0], ["Te", "8f", 0, 0.3652, 0.5535], ["Se", "4c", 0, 0.9393, 0.25]], "relaxed_in": "r²SCAN+rVV10", "starting_structure": "a calculated one from the Open Quantum Materials Database"}, "ground_state": {"method": "r²SCAN+rVV10", "program": "dft", "energy_above_hull_meV_per_atom": 4, "magnetic_order": "none"}, "notes_on_the_results": {"notes": ["As the potential relaxes it, without DFT, the interstitial can rest in several forms. Form A is at (0.50, 0.32, 0.05), with 3 Te at 2.55 to 2.62 Å, 1 Se at 2.59 Å and 1 Sc at 2.80 Å. Form B, which is 0.09 eV higher, is a pair of Cu atoms 2.40 Å apart, in place of one on a site of Cu. Form C, which is 0.33 eV higher, is a pair of Cu atoms 2.35 Å apart, in place of one on a site of Cu. Form D, which is 0.47 eV higher, is a pair of Cu atoms 2.42 Å apart, in place of one on a site of Cu.", "The potential's figures are counted from its own lowest form, which it puts 0.09 eV below the one that is lowest in r²SCAN+rVV10.", "For the lowest interstitial, 1 of the other forms and 1 of the other saddles, DFT's energy is that of a structure which the potential relaxed and DFT didn't, since DFT's forces on it were already small.", "On the potential's interstitial and saddle, r²SCAN+rVV10 found forces of 0.05 eV/Å (rms). Relaxing the saddle in r²SCAN+rVV10 moved atoms by up to 0.06 Å. That took 1 step for the saddle.", "Of 40 candidate hops, the potential has a finished band for 33. The search dropped 5 of the 40 beforehand, for lying over about 5 eV halfway or for sliding to another resting place. With no correction for the cell's size, it has the limiting hop's top at 0.56 eV. The lowest hops that this calculation left to the potential are one from form C to form D, of 1.93 Å, with its top at 0.61 eV; one from form A to form A, of 3.10 Å, at 1.01 eV; one from form A to form A, of 4.22 Å along a, at 1.14 eV by a path that bows 2.0 Å. Those with no finished band include one from form A to form C, in which 2 atoms move, by 4.18 and 1.56 Å, whose roughly relaxed middle lies at 1.66 eV.", "By the potential alone, on structures that it relaxed and with its size corrections, joining hops into one network in the ac plane takes 0.55 eV more than its own easiest path. The search sought no hop to a further resting place, which the potential alone puts 0.56 eV above the lowest form in the cell of 72 atoms. That is below the potential's own top for that network's highest hop, so a path by way of it might be lower.", "Joining hops into one network in all three directions takes 1.21 eV, by a calculation that rests partly on structures which only the potential relaxed.", "In the supercell the potential has 0.56 eV for the saddle that limits its own easiest path, and on the same structures, with no atom moved, a second potential, PET-OMat, has 0.49 eV."]}, "run_times": {"this_property": ["The learned potential PET-MAD, relaxations and nudged elastic bands for an interstitial's hops, then single points of the smaller cell in PET-OMat (73 atoms, at least 33 paths, minima and saddles relaxed again with 289 atoms): 39 min on 16 vCPUs (Intel Xeon).", "The learned potential PET-MAD, finite-difference Hessian to precondition DFT's steps, 8 runs (73 atoms): 41 to 73 s each on 4 vCPUs (AMD EPYC), summing to 8.0 min.", "r²SCAN+rVV10 single point, 13 runs (73 atoms, 4 k-points, charged cell): 16 to 31 s each on 16 vCPUs (AMD EPYC), summing to 5.7 min.", "Together these used 12 vCPU-hours."]}}